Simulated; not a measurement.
{"formula": "TlRh(CO3)2", "space_group": "R-3", "property": "refractive index and optical absorption", "method": {"name": "r²SCAN by independent particles, moved to HSE06's gap, without excitons, local fields, phonons or spin–orbit coupling", "program": "dft", "known_error": "In our tests on 54 crystals with direct gaps over 1.2 eV, it missed the refractive index measured below the gap by 3% on average, while Abbe numbers were about a quarter too high, and absorption near the edge was often only half the measured."}, "notes": ["If p, d or f levels of Tl form a band edge, spin–orbit coupling mixes them, which can brighten a weak or forbidden transition, though not one that parity forbids, and can shrink the spread between polarisations.", "If this gap lies between the filled and the empty d levels of Rh, excitations within that shell can absorb light far below it.", "The onsets share the error of HSE06's gap. In our tests on 13 compounds of Ru, Rh or Os without moments, to which it gave under 2.3 eV, HSE06's gap was always wider than the measured one, by 0.35 eV on average.", "Coordinates of k are in the reciprocal axes of the conventional cell.", "The remaining notes are on the crystal's structure and ground state.", "In our tests on compounds of Rh, Ir, Pd, Pt or Au with oxygen or a halogen, the gap in r²SCAN was typically 30 to 50% narrower than HSE06's, which may itself be too wide."], "structure": {"cell": {"a": 4.753, "c": 19.753}, "sites": [["Tl", "3a", 0, 0, 0], ["Rh", "3b", 0, 0, 0.5], ["C", "6c", 0, 0, 0.2227], ["O", "18f", 0.0232, 0.2812, 0.225]], "relaxed_in": "r²SCAN", "starting_structure": "a calculated one from the Alexandria database"}, "values": {"refractive_index_at_long_wavelengths": 2.02, "electronic_permittivity": 4.1, "refractive_index_at_589_nm": 2.1, "refractive_index_at_589_nm_by_polarisation": {"across c": 2.2, "along c": 1.88}, "birefringence_at_long_wavelengths": 0.279, "birefringence_at_589_nm": 0.325, "abbe_number": 18, "onset_of_direct_absorption_at_1_per_μm_eV": 3.77, "onset_above_band_gap_eV": 0.2, "onset_of_direct_absorption_at_10_per_μm_eV": 4.05, "direct_absorption_at_589_nm_per_μm": 0, "efficiency_of_an_ideal_solar_cell_0.5_μm_thick_by_direct_absorption_percent": 0.4}, "ground_state": {"method": "r²SCAN", "program": "dft", "energy_above_hull_meV_per_atom": 0, "magnetic_order": "none"}, "notes_on_the_results": {"notes": ["Every transition is moved up by 1.41 eV, which makes the least direct gap 3.60 eV, as in HSE06. The band gap in HSE06 is 3.58 eV, and without phonons nothing is absorbed between the two.", "The transition across r²SCAN's least direct gap, at the zone-boundary point k = (0, 0.5, 1), is forbidden or nearly so: its Kane energy 2|p|²/m is under 0.01 eV. No transition at that point up to 3.0 eV higher has a mean Kane energy of 1 eV.", "Some polarisation reaches 1 per μm at 3.75 eV, and at 3.85 eV all of them do, a spread of 0.10 eV. By axis, it is first reached at 3.75 eV across c and 3.85 eV along c.", "Up to 11 eV, the mean ε₂, smoothed by 0.1 eV, has 5 peaks, of which the lowest in energy and the most prominent are 4.9 at 4.3 eV, 5.8 at 6.5 eV, 5.0 at 7.3 eV and 3.9 at 10.1 eV."]}, "run_times": {"this_property": ["HSE06 single point with band energies (10 atoms, 81 k-points, bands at 3 k-points): 11 s on 16 vCPUs (AMD EPYC).", "r²SCAN single point with independent-particle optics (10 atoms, 196 k-points, 71 bands, k·p interpolation between the k-points): 48 s on 4 vCPUs (Intel Xeon).", "r²SCAN single point with independent-particle optics (10 atoms, 196 k-points, 1 k-point for the optics, 20 empty bands): 12 s on 4 vCPUs (Intel Xeon).", "Together these used 6.9 vCPU-minutes."]}}